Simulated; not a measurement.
{"formula": "Na3Sb3O6(AsO4)2", "space_group": "P2_1/c", "property": "band gap under pressure", "method": {"name": "r²SCAN, from cells of slightly less and more volume with the shape and atoms relaxed, at 0 K", "program": "dft", "known_error": "In our tests of r²SCAN on nine mostly stiff crystals without moments, the gap's dE/d ln V was on average 1.0 eV from the measured one and its dE/dP 7 meV per GPa, though a soft crystal's error per GPa can be many times that."}, "notes": ["The slopes leave out spin–orbit coupling, which can change them.", "The remaining notes are on the crystal's structure and ground state.", "The gap in r²SCAN is typically 20 to 30% too narrow, by our tests."], "values": {"gap_slope_with_pressure_meV_per_GPa": 102, "gap_slope_with_log_volume_eV": -9.37, "least_direct_gap_slope_with_log_volume_eV": -10.5, "hydrostatic_bulk_modulus_GPa": 92.2}, "structure": {"cell": {"a": 6.469, "b": 7.284, "c": 12.533, "beta": 107.37}, "sites": [["Na", "2a", 0, 0, 0], ["Na", "4e", 0.4613, 0.2117, 0.0671], ["Sb", "2c", 0, 0, 0.5], ["Sb", "4e", 0.0232, 0.2408, 0.253], ["As", "4e", 0.416, 0.7348, 0.161], ["O", "4e", 0.0335, 0.7028, 0.9053], ["O", "4e", 0.0661, 0.006, 0.8022], ["O", "4e", 0.1016, 0.1884, 0.4155], ["O", "4e", 0.2945, 0.7259, 0.762], ["O", "4e", 0.3171, 0.5322, 0.0938], ["O", "4e", 0.3301, 0.1893, 0.2557], ["O", "4e", 0.3895, 0.5968, 0.571]], "relaxed_in": "r²SCAN", "starting_structure": "a calculated one from the Materials Project"}, "ground_state": {"method": "r²SCAN", "program": "dft", "energy_above_hull_meV_per_atom": 0, "band_gap_eV": 2.58, "band_gap_with_spin_orbit_eV": 2.58, "magnetic_order": "none"}, "notes_on_the_results": {"notes": ["With 2% less and more volume (steps of 0.02 in ln V), and the shape and atoms relaxed, the pressure changes by +1.89 and −1.80 GPa, which is a bulk modulus of 92.2 GPa. Each 1% of volume changes a by 0.34%, b by 0.29% and c by 0.29%, and the angles too.", "The r²SCAN gap changes by +184 meV when squeezed and by −191 meV when stretched, so dE/d ln V is −9.37 eV and dE/dP is 101.6 meV per GPa.", "The least direct gap changes by +206 meV when squeezed and by −214 meV when stretched, so its dE/d ln V is −10.49 eV and its dE/dP is 113.7 meV per GPa."]}, "run_times": {"this_property": ["r²SCAN relaxation in a fixed cell, 7 runs (44 atoms, 72 k-points): from 31 s (4 steps) to 1.8 min (6 steps) on 16 vCPUs, summing to 6.4 min.", "r²SCAN single point with band energies, 3 runs (44 atoms, 24 k-points, bands at 34 k-points): 17 to 29 s each on 16 vCPUs (AMD EPYC), summing to 63 s.", "Together these used 2.0 vCPU-hours."]}}